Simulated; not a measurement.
{"material": "amorphous La₅₄Hf₄₆ oxynitride with 33% N", "nominal_atomic_percent": {"Hf": 18.51, "La": 21.73, "N": 19.72, "O": 40.04}, "how_its_cells_were_made": "The learned potential PET-MAD-S 1.6 cooled 6 melts of about 102 atoms (starting temperature 4500 K) at 98 to 99 K/ps, with its pressure corrected to DFT's, to 45% of their starting temperature, and then to 300 K in a few ps. VASP, in r²SCAN+rVV10 without spin, then relaxed each glass's atoms and volume at 0 K. Springs kept the hot anions from pairing. So fast a quench leaves more disorder than a real glass has, and the composition may really crystallise or unmix.", "cell": "Number 3 of 6. One cell's values scatter about the glass's.", "atoms_in_the_cell": {"Hf": 18, "La": 22, "N": 20, "O": 39}, "structure": {"method": "A learned potential's quench, last relaxed in r²SCAN+rVV10 by our DFT code.", "cubic_cell_side_angstrom": 11.664, "positions_angstrom": {"Hf": [[2.57, 5.38, 2.55], [4.26, 8.53, 10.02], [0.29, 1.38, 11.04], [6.81, 1.37, 8.18], [3.15, 5.9, 11.23], [5.42, 3.66, 2.63], [11.57, 4.36, 0.12], [6.65, 6.68, 8.6], [9.43, 1.38, 6.54], [7.34, 8.82, 1.95], [6.24, 5.6, 11.57], [1.91, 2.16, 2.52], [6.81, 10.52, 10.27], [3.12, 8.66, 6.66], [9.84, 7.42, 6.88], [1.11, 10.91, 1.98], [5.19, 6.88, 2.95], [1.29, 7.71, 4.42]], "La": [[8.88, 5.89, 2.61], [3.77, 5.46, 5.74], [7.24, 4.32, 5.87], [7.71, 2.62, 0.07], [0.11, 4.46, 5.42], [9.08, 7.55, 10.7], [0.57, 7.86, 0.78], [6.64, 9.93, 6.62], [10.05, 9.89, 4.49], [1.07, 6.96, 8.78], [4.44, 1.21, 11.6], [7.03, 0.67, 3.24], [9.56, 4.43, 8.74], [3.83, 9.94, 3.7], [4.38, 1.57, 5.59], [10.23, 2.51, 2.87], [10.34, 10.77, 8.77], [4.59, 4.0, 8.98], [1.38, 2.84, 8.31], [0.93, 0.54, 5.31], [9.56, 10.86, 0.84], [3.11, 11.51, 8.78]], "N": [[1.27, 9.04, 2.79], [2.44, 0.28, 3.31], [4.45, 5.7, 1.42], [0.34, 2.6, 1.16], [8.28, 2.83, 7.54], [3.34, 3.55, 3.07], [2.97, 9.06, 8.59], [2.53, 7.74, 11.0], [8.21, 0.0, 7.65], [11.48, 3.2, 10.11], [0.64, 2.51, 4.02], [4.96, 6.43, 10.13], [8.29, 6.23, 7.36], [1.55, 5.45, 0.83], [5.82, 1.94, 1.59], [6.34, 8.74, 9.0], [6.66, 0.94, 10.17], [7.71, 5.54, 10.08], [2.04, 7.02, 6.4], [3.31, 7.04, 3.72]], "O": [[5.65, 5.29, 4.16], [8.8, 9.88, 10.3], [5.54, 2.83, 7.13], [2.03, 0.63, 0.55], [11.05, 6.28, 10.75], [2.01, 9.7, 5.42], [5.44, 11.33, 4.69], [4.84, 8.62, 5.73], [7.09, 10.35, 0.58], [10.96, 7.71, 5.11], [9.82, 4.37, 1.1], [8.9, 1.32, 4.67], [5.29, 0.1, 7.53], [7.06, 4.56, 1.63], [0.85, 5.9, 3.62], [0.84, 0.51, 9.25], [11.11, 5.71, 7.45], [10.17, 0.63, 10.81], [5.49, 5.63, 7.33], [8.24, 10.21, 3.13], [10.62, 8.32, 8.51], [2.41, 5.05, 9.5], [7.27, 7.36, 3.36], [2.33, 3.89, 6.43], [11.15, 2.48, 6.82], [10.69, 11.32, 6.37], [9.44, 4.47, 4.36], [11.09, 11.49, 2.85], [0.14, 10.15, 0.33], [3.35, 2.08, 9.64], [7.16, 7.27, 0.6], [2.52, 0.97, 6.88], [4.7, 10.43, 10.64], [9.49, 8.26, 1.38], [5.34, 8.85, 2.31], [5.52, 3.68, 11.03], [6.13, 2.7, 4.28], [8.68, 1.28, 1.61], [8.8, 9.01, 6.21]]}}, "density": {"method": "The volume that VASP's r²SCAN+rVV10 gave after the learned potential's quench.", "known_error": "It was 4% from the measured density (root mean square) in 45 oxide glasses and dense films.", "g_per_cm3": 7.51}, "thermal_conductivity": {"method": "Calculated by the harmonic theory of Allen and Feldman, in r²SCAN+rVV10 without spin, by our plane-wave PAW DFT code. That relaxed the cell's atoms again at its volume, to 0.003 eV/Å, and found its force constants by perturbation theory, at 500 eV and Γ. They were interpolated to 4×4×4 wavevectors, with the long-ranged forces of the Born charges. A mode's diffusivity sums its couplings to the others by the heat flux, and we gave that sum's delta function a Gaussian's standard deviation of 0.89 meV, which is four spacings of the lower half of the modes. The modes have Bose–Einstein statistics, and the structure is frozen at every temperature. Anharmonicity, the long free paths of sound waves, any electrons' heat and a film's interfaces are left out.", "known_error": "It usually reads low, and it failed its check on films. For about 55 bulk oxide glasses at room temperature, it gave a median 0.8 of the measured value, and 0.65 to 1.1 for eight in ten. About a quarter of those were measured as diffusivities, which we multiplied by our own heat capacities. For 19 oxide and nitride films the median was 0.8 too, but that range was 0.5 to 1.6, and it predicted the changes between one laboratory's films no better than assuming none. In–Zn and In–Ga–Zn oxides read 0.45 to 0.75, and no oxide of Hf or Zr could be checked. Other temperatures are nearly unchecked, and the cold values can be much lower still, as Si₃N₄'s was at 100 K.", "at_300_k_w_per_m_k": 0.7, "along_x_y_and_z_at_300_k_w_per_m_k": [0.678, 0.739, 0.682], "by_temperature_w_per_m_k": {"100 K": 0.398, "150 K": 0.518, "200 K": 0.602, "250 K": 0.66, "300 K": 0.7, "400 K": 0.748, "500 K": 0.774, "600 K": 0.789}}, "dielectric_response": {"method": "Perturbation theory in r²SCAN+rVV10 by our DFT code, on a shifted 2×2×2 mesh, with the ions' part from the harmonic modes at Γ. One soft mode can dominate that part in a cell.", "known_error": "These weren't themselves checked against measurements. In 356 oxide cells both constants were a median 2% above those of a method in VASP, whose static constant erred by about 25% against measured oxides. That one was 1.6 to 1.8 times too high for five of nine films with much La or Zr, and only 0.4 to 0.6 of the four highest measured constants, those of Nb₂O₅, SrTa₂O₆, LaLuO₃ and a bismuth borate.", "electronic_dielectric_constant": 5.05, "static_dielectric_constant": 22.0, "mean_born_charges_e": {"Hf": 4.19, "La": 4.19, "N": -3.15, "O": -2.68}}, "run_times": ["r²SCAN+rVV10 relaxation, perturbation theory with a field and Allen–Feldman sums in our DFT code (99 atoms): 954 s on 16 vCPUs (AMD EPYC)."]}